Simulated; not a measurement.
{"material": "amorphous Mo₇₀N₃₀", "nominal_atomic_percent": {"Mo": 70, "N": 30}, "how_its_cells_were_made": "The learned potential PET-MAD-S 1.6 cooled 6 melts of about 100 atoms (starting temperature 3000 to 3300 K) at 66 to 220 K/ps, with its pressure corrected to DFT's, to 45% of their starting temperature, and then to 300 K in a few ps. VASP, in r²SCAN at one k-point, without spin, then relaxed each glass's atoms and volume at 0 K. Springs keep nitrogen atoms from pairing while a cell is hot, so a real melt might lose that nitrogen as gas. So fast a quench leaves more disorder than a real glass has, and the composition may really crystallise or unmix.", "cell": "Number 5 of 6. One cell's values scatter about the glass's.", "atoms_in_the_cell": {"Mo": 70, "N": 30}, "structure": {"method": "A learned potential's quench, relaxed in r²SCAN by VASP.", "cubic_cell_side_angstrom": 10.913, "positions_angstrom": {"Mo": [[4.18, 10.52, 0.43], [7.8, 3.29, 4.77], [3.87, 3.84, 10.41], [2.83, 1.79, 1.09], [1.1, 0.59, 3.87], [5.46, 2.01, 1.73], [3.66, 0.31, 3.24], [0.53, 6.96, 1.77], [1.6, 4.17, 8.33], [1.69, 4.28, 1.74], [9.31, 7.72, 3.11], [7.65, 9.72, 4.26], [5.68, 0.41, 7.44], [10.45, 6.36, 8.87], [4.0, 5.86, 8.47], [7.94, 8.98, 0.78], [9.15, 1.81, 8.84], [0.85, 3.36, 4.22], [5.86, 10.02, 2.36], [6.41, 5.16, 10.55], [3.23, 1.06, 6.11], [7.94, 0.93, 2.15], [0.1, 10.23, 8.21], [6.97, 2.73, 7.07], [9.02, 6.05, 0.48], [9.47, 1.47, 4.17], [7.89, 7.3, 9.12], [9.81, 10.11, 2.5], [2.73, 4.78, 5.96], [0.25, 1.76, 6.79], [2.13, 8.96, 4.78], [4.21, 7.19, 6.05], [10.68, 3.87, 10.42], [7.06, 6.64, 2.24], [6.86, 0.37, 10.31], [3.59, 0.82, 8.96], [2.81, 5.98, 3.73], [5.15, 7.76, 0.41], [8.27, 5.93, 5.01], [3.8, 3.14, 3.56], [5.48, 5.07, 4.51], [1.67, 6.94, 7.05], [6.12, 1.2, 4.57], [9.76, 4.36, 2.73], [2.51, 6.44, 10.76], [8.23, 2.92, 0.33], [4.38, 5.55, 1.87], [8.25, 9.89, 8.6], [0.19, 6.66, 4.6], [3.16, 8.32, 2.05], [7.13, 4.16, 2.24], [5.27, 7.77, 3.74], [8.51, 4.47, 8.79], [9.84, 7.72, 6.61], [2.84, 9.56, 7.38], [5.36, 9.21, 9.03], [10.34, 4.71, 6.63], [10.45, 9.9, 5.34], [1.26, 10.3, 1.24], [8.68, 0.63, 6.44], [0.98, 1.51, 9.58], [6.16, 2.76, 9.59], [4.88, 9.86, 5.28], [4.27, 3.28, 7.64], [9.6, 0.23, 10.88], [10.76, 1.85, 1.72], [6.69, 8.54, 6.75], [6.55, 5.55, 7.21], [10.35, 8.64, 10.55], [2.56, 9.06, 9.99]], "N": [[4.69, 8.79, 7.14], [7.18, 7.07, 0.16], [5.11, 2.01, 6.19], [10.77, 5.16, 1.21], [1.63, 7.53, 3.39], [10.16, 4.91, 4.6], [1.11, 2.72, 0.44], [0.97, 5.44, 9.78], [2.54, 7.37, 8.81], [8.45, 9.53, 6.23], [7.37, 1.0, 8.34], [8.26, 4.37, 6.61], [10.36, 3.38, 8.31], [2.5, 1.93, 4.41], [2.24, 0.22, 10.58], [2.12, 9.94, 3.01], [4.43, 5.88, 10.58], [7.92, 6.98, 6.83], [9.79, 8.36, 8.62], [2.85, 2.75, 9.0], [3.8, 3.59, 1.59], [1.26, 8.26, 0.46], [0.96, 8.94, 6.63], [5.98, 3.16, 3.67], [4.66, 5.17, 6.49], [6.03, 9.61, 0.22], [1.79, 0.57, 7.7], [1.13, 3.57, 6.28], [4.67, 1.66, 10.74], [7.47, 7.62, 4.04]]}}, "density": {"method": "The volume that VASP's r²SCAN gave after the learned potential's quench.", "known_error": "Against 31 measured amorphous metals it was 3% high on average, and its root-mean-square error in a change was 9%.", "g_per_cm3": 9.12}, "resistivity": {"method": "Calculated by the Kubo–Greenwood formula, in r²SCAN without spin, by our plane-wave PAW DFT code, at 500 eV on a shifted 3×3×3 mesh. The formula's delta function is broadened to a half-width of 0.1 eV at 1/e of its height. The conductivity is averaged over the axes. The structure is VASP's relaxed one, with no thermal motion, so the temperature enters only by the Fermi function. Spin–orbit coupling, localisation beyond the cell, and a real sample's impurities, voids and surfaces are left out.", "known_error": "It narrowly missed our bar on 93 measured amorphous metals with under 40% of Mn, Fe and Co. It was about 10% low on average, and the root-mean-square error of the logarithm was 26% (32% among films), against 53% for one constant. By a split made afterwards, the 71 that are based on transition metals give 21% against 28%, with 83% of clearly different pairs in the right order, where our bar is 85%. All ten that measure over 300 µΩ cm came out at 0.4 to 0.7 of that. Only one of the 93 held nitrogen, and none was a boride or phosphide of an early transition metal.", "cautions": ["Some of these results are doubtful; see the notes after them."], "at_300_k_microohm_cm": 171.0, "at_other_broadenings_microohm_cm": {"0.05 eV": 191.0, "0.2 eV": 163.0, "0.4 eV": 152.0}, "notes_on_the_results": {"cautions": ["In this cell, the program found no broadening at which the conductivity is level at 300 K.", "Among the checked alloys that were calculated at 100 to 200 µΩ cm, one constant did as well as this method (22%), so a small difference from another such alloy may not be real."]}}, "density_of_states": {"method": "Our sums over the same levels, in r²SCAN without spin, by our plane-wave PAW DFT code, each broadened by exp(−x²/s²) with s = 0.15 eV, and counting both spins.", "known_error": "It wasn't checked against measurements. A measured Sommerfeld coefficient is larger than the bare one, by the electrons' coupling to vibrations and spins.", "at_the_fermi_level_per_ev_and_atom": 0.53}, "run_times": ["r²SCAN ground state and Kubo–Greenwood sums in our DFT code (100 atoms): 189 s on 16 vCPUs (AMD EPYC)."]}